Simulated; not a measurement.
{"series": "Wet etching of Si(SiH₃)₃–H, with 1 further water molecule", "what_changes": "the etchant", "about": "These values are gathered from the members' own records, and the series may have further members that aren't given here. A pair of members is compared in the methods that have both. The methods disagree on it if two put it in opposite orders, each by more than any stated margin, and it's otherwise too close to tell if one is within that margin. Signs are counted likewise. A percentage is null where the mean size is within the margin. Agreement between methods doesn't show that they're right.", "quantities": [{"quantity": "the free-energy barrier at 25 °C, in kJ/mol, as the largest rise from the separate reactants, their complex or an intermediate", "methods_and_checks": ["Each cluster is a free molecule, whose name gives the bond that breaks after a dash, or as atoms 1 and 2 of its SMILES, and one step's rate isn't a film's etch rate. The functionals' values are def2-TZVPD single points by PySCF 2.15.1, in SMD water unless another continuum is named, on B3LYP-D4's structures, which a learned potential proposed, and with B3LYP-D4's vibrations. Any CCSD(T) is Psi4 1.11's DLPNO, with MP2's correction to the basis limit and ωB97M-V's solvation. The separate reactants are the cluster alone, and the etchant with its waters, each at 1 mol/L but for water, which is pure. Every method's barrier is along the path whose top is the lowest found by ωB97M-V, though it may start from a minimum beside that path, and every method's highest free energy is on that same path, which needn't be the lowest by the other methods. These calculations missed their check against measurements. ωB97M-V's barriers are 13 kJ/mol (17%) off on average for molecules in water, and order 49 of 53 clearly different pairs rightly, but its differences are about as far off as the measured ones are large. Against films' etch rates it's 27 kJ/mol (30%) off for Si, Ge and their compounds, and 44 (54%) too low for metals' oxides. It orders only 24 of 35 clear pairs of films rightly, and wrongly makes nitride faster than silica in dilute HF, and Ge slower than Si in H₂O₂.", {"for": ["OH⁻", "F⁻", "HF₂⁻", "HO₂⁻, as an oxidant"], "about": "The continuum alone hydrates a small ion too weakly, so with few waters the separate reactants lie too high, by tens of kJ/mol where there are none, and the levels above them are too low. The barrier can still be much higher, with so little water to carry a proton or hydrate the group that leaves."}, {"for": ["OH⁻"], "about": "Water's own path also runs in such a bath, so a barrier above water's doesn't mean that this etchant slows the step."}, {"for": ["H₂O₂, as an oxidant", "HO₂⁻, as an oxidant"], "about": "In our oxidations by peroxides, ωB97M-V is on average 14 kJ/mol (about 12% of the barrier) above CCSD(T) at 100 highest saddles whose O–O is over 1.7 Å, by up to 49, but on average level with it at 292 shorter ones. So a barrier with a long O–O is probably too high, and its choice between two mechanisms with unlike O–O lengths is unreliable."}, {"for": ["H₂O₂, as an oxidant", "HO₂⁻, as an oxidant"], "about": "The products' complex is the lowest oxidised form that was found, which may lie further steps beyond the last saddle."}], "members": [{"member": "water", "note": "Direct.", "ωB97M-V": 175.2, "PBE0-D3(BJ)": 163.4, "r²SCAN-D4": 154.4, "LC-ωPBE-D3(BJ)": 181.2, "CCSD(T)": 188.8, "ωB97M-V in C-PCM": 178.8}, {"member": "OH⁻", "note": "Associative.", "ωB97M-V": 49.8, "PBE0-D3(BJ)": 49.9, "r²SCAN-D4": 47.5, "LC-ωPBE-D3(BJ)": 57.8, "CCSD(T)": 59.6, "ωB97M-V in C-PCM": 45.6}, {"member": "HF", "note": "Direct.", "ωB97M-V": 153.4, "PBE0-D3(BJ)": 150.2, "r²SCAN-D4": 139.0, "LC-ωPBE-D3(BJ)": 162.8, "CCSD(T)": 168.6, "ωB97M-V in C-PCM": 170.5}, {"member": "F⁻", "note": "Associative.", "ωB97M-V": 71.7, "PBE0-D3(BJ)": 80.1, "r²SCAN-D4": 67.2, "LC-ωPBE-D3(BJ)": 83.6, "CCSD(T)": 78.8, "ωB97M-V in C-PCM": 91.3}, {"member": "HF₂⁻", "note": "Associative. Its record lists a doubt.", "ωB97M-V": 89.4, "PBE0-D3(BJ)": 97.9, "r²SCAN-D4": 88.4, "LC-ωPBE-D3(BJ)": 97.1, "CCSD(T)": 102.3, "ωB97M-V in C-PCM": 93.8}, {"member": "H₂O₂, as an oxidant", "note": "Oxidation in several steps. Its record lists a doubt.", "ωB97M-V": 157.7, "PBE0-D3(BJ)": 149.0, "LC-ωPBE-D3(BJ)": 177.8, "ωB97M-V in C-PCM": 164.5}, {"member": "HO₂⁻, as an oxidant", "note": "Oxidation in several steps.", "ωB97M-V": 85.7, "PBE0-D3(BJ)": 68.4, "r²SCAN-D4": 33.1, "LC-ωPBE-D3(BJ)": 112.8, "CCSD(T)": 69.6, "ωB97M-V in C-PCM": 74.1}]}, {"quantity": "the path's highest free energy above the separate reactants at 25 °C, in kJ/mol", "methods_and_checks": ["Each cluster is a free molecule, whose name gives the bond that breaks after a dash, or as atoms 1 and 2 of its SMILES, and one step's rate isn't a film's etch rate. The functionals' values are def2-TZVPD single points by PySCF 2.15.1, in SMD water unless another continuum is named, on B3LYP-D4's structures, which a learned potential proposed, and with B3LYP-D4's vibrations. Any CCSD(T) is Psi4 1.11's DLPNO, with MP2's correction to the basis limit and ωB97M-V's solvation. The separate reactants are the cluster alone, and the etchant with its waters, each at 1 mol/L but for water, which is pure. Every method's barrier is along the path whose top is the lowest found by ωB97M-V, though it may start from a minimum beside that path, and every method's highest free energy is on that same path, which needn't be the lowest by the other methods. These calculations missed their check against measurements. ωB97M-V's barriers are 13 kJ/mol (17%) off on average for molecules in water, and order 49 of 53 clearly different pairs rightly, but its differences are about as far off as the measured ones are large. Against films' etch rates it's 27 kJ/mol (30%) off for Si, Ge and their compounds, and 44 (54%) too low for metals' oxides. It orders only 24 of 35 clear pairs of films rightly, and wrongly makes nitride faster than silica in dilute HF, and Ge slower than Si in H₂O₂.", {"for": ["OH⁻", "F⁻", "HF₂⁻", "HO₂⁻, as an oxidant"], "about": "The continuum alone hydrates a small ion too weakly, so with few waters the separate reactants lie too high, by tens of kJ/mol where there are none, and the levels above them are too low. The barrier can still be much higher, with so little water to carry a proton or hydrate the group that leaves."}, {"for": ["OH⁻"], "about": "Water's own path also runs in such a bath, so a barrier above water's doesn't mean that this etchant slows the step."}, {"for": ["H₂O₂, as an oxidant", "HO₂⁻, as an oxidant"], "about": "In our oxidations by peroxides, ωB97M-V is on average 14 kJ/mol (about 12% of the barrier) above CCSD(T) at 100 highest saddles whose O–O is over 1.7 Å, by up to 49, but on average level with it at 292 shorter ones. So a barrier with a long O–O is probably too high, and its choice between two mechanisms with unlike O–O lengths is unreliable."}, {"for": ["H₂O₂, as an oxidant", "HO₂⁻, as an oxidant"], "about": "The products' complex is the lowest oxidised form that was found, which may lie further steps beyond the last saddle."}], "members": [{"member": "water", "ωB97M-V": 175.2, "PBE0-D3(BJ)": 163.4, "r²SCAN-D4": 154.4, "LC-ωPBE-D3(BJ)": 181.2, "CCSD(T)": 188.8, "ωB97M-V in C-PCM": 178.8}, {"member": "OH⁻", "ωB97M-V": 49.8, "PBE0-D3(BJ)": 49.9, "r²SCAN-D4": 47.5, "LC-ωPBE-D3(BJ)": 57.8, "CCSD(T)": 59.6, "ωB97M-V in C-PCM": 33.2}, {"member": "HF", "ωB97M-V": 153.4, "PBE0-D3(BJ)": 150.2, "r²SCAN-D4": 139.0, "LC-ωPBE-D3(BJ)": 162.8, "CCSD(T)": 168.6, "ωB97M-V in C-PCM": 170.5}, {"member": "F⁻", "ωB97M-V": 71.7, "PBE0-D3(BJ)": 80.1, "r²SCAN-D4": 67.2, "LC-ωPBE-D3(BJ)": 83.6, "CCSD(T)": 78.8, "ωB97M-V in C-PCM": 91.3}, {"member": "HF₂⁻", "ωB97M-V": 89.4, "PBE0-D3(BJ)": 97.9, "r²SCAN-D4": 88.4, "LC-ωPBE-D3(BJ)": 97.1, "CCSD(T)": 102.3, "ωB97M-V in C-PCM": 93.8}, {"member": "H₂O₂, as an oxidant", "ωB97M-V": 157.7, "PBE0-D3(BJ)": 149.0, "LC-ωPBE-D3(BJ)": 177.8, "ωB97M-V in C-PCM": 164.5}, {"member": "HO₂⁻, as an oxidant", "ωB97M-V": 85.7, "PBE0-D3(BJ)": 68.4, "r²SCAN-D4": 33.1, "LC-ωPBE-D3(BJ)": 112.8, "CCSD(T)": 69.6, "ωB97M-V in C-PCM": 69.4}]}, {"quantity": "the free energy of the whole reaction with the neutral reagent, between separate molecules with no explicit water at 25 °C, in kJ/mol", "methods_and_checks": ["Each cluster is a free molecule, whose name gives the bond that breaks after a dash, or as atoms 1 and 2 of its SMILES, and one step's rate isn't a film's etch rate. The functionals' values are def2-TZVPD single points by PySCF 2.15.1, in SMD water unless another continuum is named, on B3LYP-D4's structures, which a learned potential proposed, and with B3LYP-D4's vibrations. Any CCSD(T) is Psi4 1.11's DLPNO, with MP2's correction to the basis limit and ωB97M-V's solvation. The separate reactants are the cluster alone, and the etchant with its waters, each at 1 mol/L but for water, which is pure.", "Against eight measured equilibria, ωB97M-V's net reactions are 28 kJ/mol (109%) too favourable for the four in which HF replaces a borate's OH, and 6 (47%) off on average for the rest.", {"for": ["HF"], "about": "Against the NBS tables (Wagman et al., J. Phys. Chem. Ref. Data 11, Suppl. 2, 1982), ωB97M-V in SMD hydrates a lone HF 14 kJ/mol (43%) too weakly, and a water 4 kJ/mol (16%) too strongly, which by itself makes the side with HF too high."}], "members": [{"member": "water", "ωB97M-V": -34.3, "PBE0-D3(BJ)": -27.4, "r²SCAN-D4": -38.5, "LC-ωPBE-D3(BJ)": -30.3, "CCSD(T)": -31.4, "ωB97M-V in C-PCM": -41.6}, {"member": "HF", "ωB97M-V": -65.8, "PBE0-D3(BJ)": -56.1, "r²SCAN-D4": -70.6, "LC-ωPBE-D3(BJ)": -60.0, "CCSD(T)": -62.2, "ωB97M-V in C-PCM": -70.2}, {"member": "H₂O₂, as an oxidant", "ωB97M-V": -391.8, "PBE0-D3(BJ)": -385.7, "r²SCAN-D4": -387.7, "LC-ωPBE-D3(BJ)": -392.3, "CCSD(T)": -401.8, "ωB97M-V in C-PCM": -389.2}], "agreement": {"margin": 4.0, "all methods": {"on_each_member's_sign": {"agree": 3, "disagree": 0}, "on_each_pair's_order": {"agree": 3, "disagree": 0}}, "PBE0-D3(BJ) against ωB97M-V": {"on_each_member's_sign": {"agree": 3, "disagree": 0}, "on_each_pair's_order": {"agree": 3, "disagree": 0}, "mean_difference": 7.57, "mean_absolute_difference_as_percent_of_the_mean_size": 4.6, "mean_absolute_difference_in_changes_between_members_as_percent_of_their_mean_size": 1.0}, "r²SCAN-D4 against ωB97M-V": {"on_each_member's_sign": {"agree": 3, "disagree": 0}, "on_each_pair's_order": {"agree": 3, "disagree": 0}, "mean_difference": -1.63, "mean_absolute_difference_as_percent_of_the_mean_size": 2.7, "mean_absolute_difference_in_changes_between_members_as_percent_of_their_mean_size": 2.5}, "LC-ωPBE-D3(BJ) against ωB97M-V": {"on_each_member's_sign": {"agree": 3, "disagree": 0}, "on_each_pair's_order": {"agree": 3, "disagree": 0}, "mean_difference": 3.1, "mean_absolute_difference_as_percent_of_the_mean_size": 2.1, "mean_absolute_difference_in_changes_between_members_as_percent_of_their_mean_size": 1.8}, "CCSD(T) against ωB97M-V": {"on_each_member's_sign": {"agree": 3, "disagree": 0}, "on_each_pair's_order": {"agree": 3, "disagree": 0}, "mean_difference": -1.17, "mean_absolute_difference_as_percent_of_the_mean_size": 3.4, "mean_absolute_difference_in_changes_between_members_as_percent_of_their_mean_size": 3.8}, "ωB97M-V in C-PCM against ωB97M-V": {"on_each_member's_sign": {"agree": 3, "disagree": 0}, "on_each_pair's_order": {"agree": 3, "disagree": 0}, "mean_difference": -3.03, "mean_absolute_difference_as_percent_of_the_mean_size": 2.9, "mean_absolute_difference_in_changes_between_members_as_percent_of_their_mean_size": 2.8}}}]}